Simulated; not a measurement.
{"formula": "SrEr2O4", "space_group": "Pnma", "property": "effective masses", "method": {"name": "r²SCAN without spin–orbit coupling or phonons, as the bare bands' conductivity masses, averaged over each edge's carriers at 300 K", "program": "Our DFT code and BoltzTraP2 26.3.1", "known_error": "We have no test with 4f electrons in the core, and in our tests against HSE06 with spin–orbit coupling, r²SCAN's mean masses were 8% off for the electrons of 12 semiconductors and 13% off for the holes of nine, which were mostly too light."}, "notes": ["A carrier's mass is the harmonic mean over directions.", "The distance to the next band is the least at one k-point, among the states within 0.1 eV of the edge.", "Real 4f levels, which are left out, can lie within the gap, and then take the place of a band edge.", "The remaining notes are on the crystal's structure and ground state.", "Er is calculated as trivalent, with its 4f electrons held in the core, so their moment and levels are left out. Its PAW file is pslibrary's, regenerated with an added f projector that was set by agreement with VASP.", "The gap in r²SCAN is usually too narrow, but the 4f levels that are left out, above all Pr's and Tb's, can really lie inside a wide gap, and make the real one narrower still."], "structure": {"cell": {"a": 9.999, "b": 3.366, "c": 11.805}, "sites": [["Sr", "4c", 0.247, 0.25, 0.1502], ["Er", "4c", 0.0756, 0.25, 0.388], ["Er", "4c", 0.0777, 0.25, 0.8903], ["O", "4c", 0.0746, 0.25, 0.5768], ["O", "4c", 0.2893, 0.25, 0.828], ["O", "4c", 0.3762, 0.25, 0.52], ["O", "4c", 0.4837, 0.25, 0.2835]], "relaxed_in": "r²SCAN", "starting_structure": "a calculated one from the Materials Project"}, "values": {"electron_mass_mₑ": 0.74, "electron_masses_by_direction_mₑ": {"along b": 0.5, "along c": 0.81, "along a": 1.2}, "electron_density_of_states_mass_mₑ": 0.78, "effective_density_of_conduction_states_at_300_K_per_cm3": 1.7e+19, "conduction_bottom_at": "Γ", "distance_to_the_next_conduction_band_eV": 0.4, "hole_mass_mₑ": 2.6, "hole_masses_by_direction_mₑ": {"along c": 1.8, "along b": 3.1, "along a": 3.8}, "hole_density_of_states_mass_mₑ": 2.6, "effective_density_of_valence_states_at_300_K_per_cm3": 1.1e+20, "valence_top_at": "Γ", "distance_to_the_next_valence_band_eV": 0.0}, "ground_state": {"method": "r²SCAN", "program": "our DFT code", "energy_above_hull_meV_per_atom": 0, "magnetic_order_without_4f_moments": "none"}, "run_times": {"this_property": ["Our DFT code, r²SCAN single point with band energies, 6 runs (28 atoms, 24 k-points): from 14 s (bands at 42 k-points) to 58 s (bands at 320 k-points) on 16 vCPUs (AMD EPYC), summing to 3.5 min.", "BoltzTraP2, band interpolation and Boltzmann transport (28 atoms, 10 bands, 369 irreducible k-points): 13 s on 4 vCPUs (AMD EPYC).", "Together these used 58 vCPU-minutes."]}}